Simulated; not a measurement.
{"formula": "Sc5Pd2Au", "space_group": "I4/mcm", "property": "plasma frequency and Fermi velocity", "method": {"name": "r²SCAN", "program": "The DFT code and BoltzTraP2 26.3.1", "known_error": "In our tests on 28 metals, its plasma frequencies missed the measured ones by 13% in the median and were mostly too high, most of all in the magnets Fe and FeSn, at 1.7 and 2.6 times the measured."}, "notes": ["BoltzTraP2 interpolated the bands from 452 irreducible k-points. The sums over the Fermi surface are at 300 K, without spin–orbit coupling. The plasma frequency is Drude's, unscreened. All electrons are taken to have one mean free path λ, which isn't calculated. Correlations that make electrons heavier are left out.", "These are the figures of the magnetic order that is given, and can change much with that order."], "caution": "The crystal's structure or ground state is in some doubt; see the notes after the results.", "values": {"plasma_frequency_eV": 1.9, "rms_fermi_velocity_1e5_m_per_s": 1.89, "resistivity_times_mean_free_path_1e-16_ohm_m2": 28.3, "lowest_plasma_frequency_eV": 1.74, "highest_plasma_frequency_eV": 2.19, "resistivity_times_mean_free_path_along_best_axis_1e-16_ohm_m2": 24.1, "resistivity_times_mean_free_path_along_worst_axis_1e-16_ohm_m2": 31.1, "spin_polarisation_of_current_percent": -3}, "structure": {"cell": {"a": 7.239, "c": 12.362}, "sites": [["Sc", "4c", 0, 0, 0], ["Sc", "16l", 0.1592, 0.6592, 0.1478], ["Pd", "8h", 0.3632, 0.8632, 0], ["Au", "4a", 0, 0, 0.25]], "relaxed_in": "r²SCAN", "starting_structure": "a calculated one from the Alexandria database"}, "ground_state": {"method": "r²SCAN", "program": "dft", "energy_above_hull_meV_per_atom": 58, "magnetic_order": "ferromagnetic", "kind_of_order_is_decided_in_this_method": false}, "notes_on_the_results": {"notes": ["The plasma frequency is 1.74 eV in the ab plane and 2.19 along c, with a root mean square of 1.90.", "The resistivity times λ is 31.1 × 10⁻¹⁶ Ω m² in the ab plane and 24.1 along c, with a harmonic mean of 28.3.", "The mean plasma frequency is 1.32 eV for the majority spin and 1.37 eV for the minority spin, which add in squares. In these sums the two spins have 0.42 and 0.36 states per eV and atom, with root-mean-square velocities of 1.80 and 2.00 × 10⁵ m/s. With one relaxation time, the current's spin polarisation is 3%, in favour of the minority spin.", "The remaining notes are on the crystal's structure and ground state.", "The magnetic order is undecided, since the lowest states are too close to rank with confidence. DFT often gives a metal weak moments that the real one lacks, so this one's may not be real."]}, "run_times": {"this_property": ["r²SCAN single point with band energies, 8 runs (16 atoms, 288 k-points, spin-polarised): from 38 s (bands at 180 k-points) to 3.2 min (bands at 320 k-points) on 16 vCPUs, summing to 15 min.", "BoltzTraP2, band interpolation and Boltzmann transport, 4 runs (16 atoms): from 6 s (22 bands, 30 irreducible k-points) to 7 s (25 bands, 452 irreducible k-points) on 4 vCPUs (AMD EPYC), summing to 26 s.", "Together these used 3.9 vCPU-hours."]}}